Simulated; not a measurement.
{"formula": "BiSe2", "space_group": "C2/m", "property": "self-trapping of a carrier as a small polaron", "of": {"carrier": "hole"}, "method": {"name": "r²SCAN+rVV10 supercell at one k-point, searched from several distortions in PBEsol, with the carrier's self-interaction avoided by taking its energy from an orbital of the distorted, neutral cell and its forces from a run with a twentieth of it", "program": "VASP 6.6.1, with our DFT code for the permittivities", "known_error": "In 34 cases in oxides and halides, of which only three were free holes, it agreed with measurement on whether a carrier traps itself."}, "notes": ["A starting distortion around a single atom was calculated for Se and Bi.", "The values leave out spin–orbit coupling.", "The remaining notes are on the crystal's structure and ground state.", "A crystal with this formula and space group has been made, but this one began from another, predicted structure, and needn't have the same arrangement of atoms.", "The ground state's two gaps alone don't show whether spin–orbit coupling has inverted the bands.", "Without spin–orbit coupling, the gap in r²SCAN+rVV10 of a compound of Pb, Bi or Po can be far wider than the real one, as it is in PbTe and Bi₂Te₃.", "With spin–orbit coupling a gap in r²SCAN+rVV10 is usually too narrow, unless the bands are inverted, so it needn't be nearer the real one than the gap without."], "caution": "The crystal's structure or ground state is in some doubt; see the notes after the results.", "structure": {"cell": {"a": 10.944, "b": 4.174, "c": 9.276, "beta": 127.7}, "sites": [["Bi", "4i", 0.0419, 0, 0.3251], ["Se", "4i", 0.3126, 0, 0.3795], ["Se", "4i", 0.4181, 0, 0.0426]], "relaxed_in": "r²SCAN+rVV10", "starting_structure": "a calculated one from the Alexandria database"}, "values": {"trapping_energy_eV": 0.0}, "ground_state": {"method": "r²SCAN+rVV10", "program": "our DFT code", "energy_above_hull_meV_per_atom": 41, "magnetic_order": "none"}, "notes_on_the_results": {"notes": ["The supercell has 48 atoms, and its images lie 10.9 Å apart. In that cell, at one mean-value k-point, away from Γ, VASP relaxed six starting distortions with PBEsol, in which none bound the hole, and then the likeliest of them with r²SCAN+rVV10. In r²SCAN+rVV10, at that k-point, the undistorted cell's highest filled orbital is 83% on Se and 17% on Bi, counting only what lies within spheres about the atoms.", "No self-trapped hole was found. From the likeliest starting structure it spread too far to count as localised in both functionals, even when the forces that it exerts on the atoms were artificially increased. So the trapping energy is given as 0. A large polaron, wider than the cell, isn't ruled out.", "The remaining notes are on the crystal's structure and ground state.", "Another structure of this formula, one from the Materials Project in space group C2/m too but with its atoms arranged differently, lies 26 meV per atom below the crystal."]}, "run_times": {"this_property": ["Our DFT code, r²SCAN single point, 2 runs (6 atoms): 7 s (72 k-points) and 15 s (240 k-points) on 4 vCPUs (AMD EPYC).", "Our DFT code, r²SCAN single point with band energies (6 atoms, 160 k-points, bands at 226 k-points): 12 s on 16 vCPUs (AMD EPYC).", "Our DFT code, r²SCAN single point with band energies, 2 runs (6 atoms, 160 k-points): 14 s (bands at 60 k-points) and 18 s (bands at 101 k-points) on 4 vCPUs (AMD EPYC).", "Our DFT code, r²SCAN DFPT permittivity and Born charges with their ground state (6 atoms, 60 k-points): 2.0 min on 16 vCPUs (Intel Xeon).", "Our DFT code, r²SCAN DFPT Γ-point phonons with their ground state (6 atoms, 60 k-points): 3.4 min on 16 vCPUs (Intel Xeon)."]}}